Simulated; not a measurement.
{"formula": "BaSr", "space_group": "P6_3/mmc", "property": "magnetic ground state among collinear orders", "method": {"name": "r²SCAN", "program": "dft", "known_error": "On metals with no moment on V to Ni or in an f shell in our tests, it told rightly whether a magnet has a net moment or is an antiferromagnet in 4 of 7, gave moments to 7 of 18 that have no magnetic order, and made weak magnets' moments several times too large. Its competing phases and elements may have used any of our builds. Put on one zero, their energies agreed within 0.13 meV per atom in nine of ten, but about one magnetic run in fifty ended in another state."}, "notes": ["The moments are spins alone, and a site's is that within a sphere whose radius is about 0.4 of its atom's shortest bond."], "caution": "Some of these results are doubtful; see the notes after them.", "structure": {"cell": {"a": 4.468, "c": 14.361}, "sites": [["Ba", "2c", "1/3", "2/3", 0.25], ["Sr", "2a", 0, 0, 0]], "relaxed_in": "r²SCAN", "starting_structure": "a calculated one from the Alexandria database"}, "values": {"magnetic_order": "antiferromagnetic", "kind_of_order_is_decided_in_this_method": true, "net_moment_μB_per_formula_unit": 0.0}, "ground_state": {"method": "r²SCAN", "program": "dft", "energy_above_hull_meV_per_atom": 0}, "notes_on_the_results": {"notes": ["By their coarse meshes of k-points, the list's energies can be several meV off.", "Spins are parallel out to 4.47 Å, and opposed in half of the Sr–Sr pairs at 7.18 Å and in none at 7.74 Å. The spins form (001) layers 7.2 Å apart, two up and two down. Only some starts reach its moments, and DFT often gives such a metal moments that the real one lacks, so this one's may not be real.", "This is the lowest state found from six collinear starts. The list's distances and energies, per Sr, are from rougher runs with fewer k-points, on the structure relaxed from parallel spins. With the two compared states relaxed and with the full k-points, this state lies 7.1 meV per Sr below the state with weak moments.", "In its magnetic order, a distortion shifts atoms by up to 0.01 Å, which is averaged out in the structure that is given."]}}